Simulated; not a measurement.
{"formula": "KYMnS3", "space_group": "Cmcm", "property": "Bader charges", "method": {"name": "r²SCAN+rVV10, with Bader's analysis of the density", "program": "our DFT code", "known_error": "In our tests on over 100 crystals, our DFT code's and VASP's mean charges of an element differed by 0.01 e in the median, and by about 0.3 e at most, in perchlorates, where our DFT code's match a calculation with all the electrons."}, "notes": ["A Bader charge is not an oxidation state: in a salt it's usually smaller, and in an alloy it also counts how the atoms share the space.", "Our own script averages the atoms' charges, and gives any maximum of the density on a bond between two like atoms of a non-metal or metalloid to those atoms.", "The remaining notes are on the crystal's structure and ground state.", "Without a U, the gap in r²SCAN+rVV10 of a compound with moments on an open d shell can be several times too narrow.", "r²SCAN+rVV10 can choose the wrong magnetic order, or give one to a crystal that really has none."], "structure": {"cell": {"a": 3.998, "b": 13.877, "c": 10.607}, "sites": [["K", "4c", 0, 0.2579, 0.25], ["Y", "4a", 0, 0, 0], ["Mn", "4c", 0, 0.5374, 0.25], ["S", "4c", 0, 0.9393, 0.25], ["S", "8f", 0, 0.3735, 0.5628]], "relaxed_in": "r²SCAN+rVV10", "starting_structure": "a calculated one from the Alexandria database"}, "values": {"mean_charges_e": {"K": 0.84, "Y": 2.01, "Mn": 1.1, "S": -1.32}, "mean_basin_volumes_Å3": {"K": 21.4, "Y": 14.3, "Mn": 12.9, "S": 32.8}}, "ground_state": {"method": "r²SCAN+rVV10", "program": "our DFT code", "energy_above_hull_meV_per_atom": 38, "magnetic_order": "antiferromagnetic"}, "run_times": {"this_property": ["Our DFT code, r²SCAN+rVV10 single point with Bader charges (24 atoms, 72 k-points, spin-polarised): 20 s on 16 vCPUs (AMD EPYC)."]}}